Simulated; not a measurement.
{"material": "Ag(111) on WSi₂(101) (molybdenum disilicide structure)", "family": "metal films on silicides and a germanide", "design": {"metal": "Ag(111)", "substrate": "WSi2(101)"}, "interface": "Ag(111) on WSi₂(101) (molybdenum disilicide structure)", "metal_structure": "fcc", "model": "A clean film on a clean face, at 0 K. It is strained to a common cell with at least six of its atoms to a layer, and never to a smaller one or a multiple of that, even where the two lattices match, so it usually meets the face at many different sites. The work of adhesion is the work to part them, or twice the metal's surface energy if that is less. The contact angle follows from it by the Young–Dupré equation.", "method": "r²SCAN+rVV10 with PAW at 450 eV, in the DFT code. The learned potential PET-MAD searched for the face's reconstruction and the film's placing, and DFT relaxed the lowest that it found, with the ceramic's lower half held and the film's outer layers rigid. There is no dipole correction. Each material's crystal and surface energy, and an insulator's band edges, were calculated once beforehand, and aren't among this design's timed runs.", "check_against_measurements": {"summary": "No measurement of wetting was found for these crystals, so the values are unchecked. On insulating oxides and halides, the same method's changes were 0.73 J/m² off, against 0.84 for predicting none.", "properties": {}}, "known_limit": "The work to part is the strained film's, while the metal's surface energy is the unstrained one. The contact angle, the cap on the work of adhesion and any interface energy therefore mix the two, and may be biased where the strain changes the film's area by over 5%, as it does in this cell. The size of that bias wasn't calculated.", "work_of_adhesion_J_per_m2": 2.31, "work_to_part_J_per_m2": 2.31, "work_to_part_before_sides_relax_J_per_m2": 2.43, "work_to_part_by_PET_MAD_J_per_m2": 1.78, "given_back_as_sides_relax_J_per_m2": {"film": 0.09, "ceramic": 0.03}, "contact_angle_degrees": 30, "metal_surface_energy_J_per_m2": 1.24, "ceramic_surface_energy_mean_of_both_faces_J_per_m2": 2.57, "first_layer_above_highest_ceramic_atom_angstrom": 2.08, "first_layer_to_nearest_ceramic_atom": {"Ag–Si": {"least_angstrom": 2.43, "mean_angstrom": 2.6, "film_atoms": 12, "film_atoms_near_the_least": 11, "near_means_within_angstrom": 0.35}, "Ag–W": {"least_angstrom": 3.0, "mean_angstrom": 3.34, "film_atoms": 12, "film_atoms_near_the_least": 7, "near_means_within_angstrom": 0.35}}, "in_the_top_angstrom_of_a_cell_of_the_bare_face": "1 Si and 1 W", "area_angstrom2": 81.1, "film_principal_strains": [-0.025, -0.0367], "angle_as_laid_between_film_shortest_in_plane_bond_and_face_shortest_repeat_degrees": 30.3, "k_mesh": [3, 3, 1], "crystals": ["WSi₂ is indexed in I4/mmm, with a = 3.205 Å, c = 7.796 Å, as DFT relaxed it. It started from the Crystallography Open Database's entry 1532195, which PET-MAD relaxed first."], "structure_relaxed_by_PET_MAD": {"cell_angstrom": [[-7.878, 2.996, 0.0], [-3.418, -8.988, 0.0], [0.0, 0.0, 28.052]], "elements": ["Si", "Si", "Si", "Si", "Si", "Si", "W", "W", "W", "W", "W", "W", "Si", "Si", "Si", "Si", "Si", "Si", "Si", "Si", "Si", "Si", "Si", "Si", "W", "W", "W", "W", "W", "W", "Si", "Si", "Si", "Si", "Si", "Si", "Si", "Si", "Si", "Si", "Si", "Si", "W", "W", "W", "W", "W", "W", "Si", "Si", "Si", "Si", "Si", "Si", "Ag", "Ag", "Ag", "Ag", "Ag", "Ag", "Ag", "Ag", "Ag", "Ag", "Ag", "Ag", "Ag", "Ag", "Ag", "Ag", "Ag", "Ag", "Ag", "Ag", "Ag", "Ag", "Ag", "Ag", "Ag", "Ag", "Ag", "Ag", "Ag", "Ag", "Ag", "Ag", "Ag", "Ag", "Ag", "Ag", "Ag", "Ag", "Ag", "Ag", "Ag", "Ag", "Ag", "Ag", "Ag", "Ag", "Ag", "Ag"], "positions_angstrom": [[-5.544, -4.75, 5.5], [-10.053, -4.75, 5.5], [-4.405, -1.754, 5.5], [-8.914, -1.754, 5.5], [-6.684, -7.746, 5.5], [-7.774, 1.242, 5.5], [-3.324, -3.881, 6.45], [-7.833, -3.881, 6.45], [-2.185, -0.885, 6.45], [-6.694, -0.885, 6.45], [-4.464, -6.877, 6.45], [-5.554, 2.111, 6.45], [-5.611, -3.011, 7.328], [-10.12, -3.011, 7.328], [-4.471, -0.015, 7.328], [-8.98, -0.015, 7.328], [-6.75, -6.007, 7.328], [-7.841, 2.981, 7.328], [-4.492, -5.151, 8.339], [-9.001, -5.151, 8.339], [-3.353, -2.155, 8.339], [-7.862, -2.155, 8.339], [-2.213, 0.842, 8.339], [-6.722, 0.842, 8.339], [-2.23, -4.296, 9.342], [-6.739, -4.296, 9.342], [-1.091, -1.3, 9.342], [-5.6, -1.3, 9.342], [-3.37, -7.292, 9.342], [-4.46, 1.696, 9.342], [-4.495, -3.439, 10.348], [-9.001, -3.439, 10.34], [-3.353, -0.437, 10.345], [-7.861, -0.439, 10.344], [-5.624, -6.437, 10.34], [-6.716, 2.557, 10.338], [-3.355, -5.582, 11.337], [-7.855, -5.585, 11.335], [-2.226, -2.578, 11.307], [-6.737, -2.59, 11.314], [-1.071, 0.403, 11.336], [-5.588, 0.42, 11.333], [-5.618, -4.734, 12.269], [-10.103, -4.732, 12.258], [-4.509, -1.717, 12.256], [-9.008, -1.71, 12.26], [-3.318, 1.269, 12.267], [-7.855, 1.276, 12.259], [-3.406, -3.804, 13.155], [-7.886, -3.826, 13.167], [-2.281, -0.893, 13.166], [-6.8, -0.861, 13.138], [-4.478, -6.876, 13.155], [-5.59, 2.131, 13.171], [-12.366, -8.823, 14.818], [-14.526, -10.54, 15.49], [-10.703, -4.284, 15.178], [-12.858, -6.021, 15.4], [-14.995, -7.798, 15.256], [-17.145, -9.514, 14.994], [-13.363, -3.244, 15.324], [-15.478, -5.04, 15.126], [-9.712, -9.803, 15.526], [-11.923, -11.497, 15.302], [-8.104, -5.286, 15.279], [-10.298, -7.07, 15.321], [-10.806, -8.542, 17.776], [-12.944, -10.289, 17.768], [-9.104, -4.053, 17.721], [-11.255, -5.798, 17.761], [-13.418, -7.572, 17.716], [-15.612, -9.285, 17.754], [-11.721, -3.063, 17.769], [-13.89, -4.791, 17.754], [-16.015, -6.539, 17.781], [-10.338, -11.316, 17.779], [-14.351, -2.045, 17.713], [-8.63, -6.804, 17.701], [-9.204, -8.315, 20.199], [-11.372, -10.063, 20.199], [-7.495, -3.821, 20.199], [-9.663, -5.569, 20.199], [-11.831, -7.316, 20.199], [-13.998, -9.064, 20.199], [-10.122, -2.822, 20.199], [-12.289, -4.57, 20.199], [-14.457, -6.318, 20.199], [-16.624, -8.065, 20.199], [-12.748, -1.824, 20.199], [-14.915, -3.571, 20.199], [-12.4, -8.814, 22.552], [-14.568, -10.562, 22.552], [-10.691, -4.32, 22.552], [-12.859, -6.068, 22.552], [-15.026, -7.816, 22.552], [-17.194, -9.563, 22.552], [-13.317, -3.322, 22.552], [-15.485, -5.069, 22.552], [-9.774, -9.813, 22.552], [-11.942, -11.561, 22.552], [-8.065, -5.319, 22.552], [-10.233, -7.067, 22.552]]}, "structure_relaxed_by_DFT": {"cell_angstrom": [[-7.878, 2.996, 0.0], [-3.418, -8.988, 0.0], [0.0, 0.0, 28.052]], "elements": ["Si", "Si", "Si", "Si", "Si", "Si", "W", "W", "W", "W", "W", "W", "Si", "Si", "Si", "Si", "Si", "Si", "Si", "Si", "Si", "Si", "Si", "Si", "W", "W", "W", "W", "W", "W", "Si", "Si", "Si", "Si", "Si", "Si", "Si", "Si", "Si", "Si", "Si", "Si", "W", "W", "W", "W", "W", "W", "Si", "Si", "Si", "Si", "Si", "Si", "Ag", "Ag", "Ag", "Ag", "Ag", "Ag", "Ag", "Ag", "Ag", "Ag", "Ag", "Ag", "Ag", "Ag", "Ag", "Ag", "Ag", "Ag", "Ag", "Ag", "Ag", "Ag", "Ag", "Ag", "Ag", "Ag", "Ag", "Ag", "Ag", "Ag", "Ag", "Ag", "Ag", "Ag", "Ag", "Ag", "Ag", "Ag", "Ag", "Ag", "Ag", "Ag", "Ag", "Ag", "Ag", "Ag", "Ag", "Ag"], "positions_angstrom": [[-5.544, -4.75, 5.5], [-10.053, -4.75, 5.5], [-4.405, -1.754, 5.5], [-8.914, -1.754, 5.5], [-6.684, -7.746, 5.5], [-7.774, 1.242, 5.5], [-3.324, -3.881, 6.45], [-7.833, -3.881, 6.45], [-2.185, -0.885, 6.45], [-6.694, -0.885, 6.45], [-4.464, -6.877, 6.45], [-5.554, 2.111, 6.45], [-5.611, -3.011, 7.328], [-10.12, -3.011, 7.328], [-4.471, -0.015, 7.328], [-8.98, -0.015, 7.328], [-6.75, -6.007, 7.328], [-7.841, 2.981, 7.328], [-4.492, -5.151, 8.339], [-9.001, -5.151, 8.339], [-3.353, -2.155, 8.339], [-7.862, -2.155, 8.339], [-2.213, 0.842, 8.339], [-6.722, 0.842, 8.339], [-2.23, -4.296, 9.342], [-6.739, -4.296, 9.342], [-1.091, -1.3, 9.342], [-5.6, -1.3, 9.342], [-3.37, -7.292, 9.342], [-4.46, 1.696, 9.342], [-4.488, -3.439, 10.335], [-8.994, -3.441, 10.334], [-3.346, -0.44, 10.335], [-7.857, -0.441, 10.337], [-5.623, -6.437, 10.329], [-6.711, 2.558, 10.33], [-3.364, -5.587, 11.33], [-7.867, -5.582, 11.332], [-2.234, -2.575, 11.307], [-6.745, -2.594, 11.317], [-1.079, 0.412, 11.329], [-5.59, 0.43, 11.325], [-5.648, -4.718, 12.239], [-10.139, -4.719, 12.24], [-4.53, -1.71, 12.234], [-9.032, -1.704, 12.245], [-3.355, 1.282, 12.243], [-7.884, 1.288, 12.238], [-3.454, -3.809, 13.116], [-7.925, -3.83, 13.144], [-2.313, -0.861, 13.125], [-6.833, -0.834, 13.1], [-4.52, -6.86, 13.134], [-5.627, 2.142, 13.151], [-12.407, -8.817, 14.81], [-14.556, -10.551, 15.439], [-10.738, -4.297, 15.165], [-12.898, -6.032, 15.369], [-15.047, -7.812, 15.207], [-17.205, -9.553, 14.999], [-13.396, -3.259, 15.313], [-15.514, -5.041, 15.111], [-9.741, -9.819, 15.472], [-11.961, -11.498, 15.28], [-8.148, -5.295, 15.267], [-10.335, -7.082, 15.303], [-10.822, -8.549, 17.71], [-12.959, -10.294, 17.697], [-9.123, -4.056, 17.659], [-11.266, -5.801, 17.701], [-13.431, -7.584, 17.641], [-15.63, -9.289, 17.679], [-11.738, -3.071, 17.707], [-13.909, -4.802, 17.695], [-16.027, -6.552, 17.707], [-10.355, -11.319, 17.713], [-14.368, -2.047, 17.666], [-8.644, -6.816, 17.644], [-9.201, -8.307, 20.098], [-11.369, -10.055, 20.098], [-7.492, -3.813, 20.098], [-9.66, -5.561, 20.098], [-11.827, -7.308, 20.098], [-13.995, -9.056, 20.098], [-10.118, -2.814, 20.098], [-12.286, -4.562, 20.098], [-14.453, -6.31, 20.098], [-16.621, -8.057, 20.098], [-12.744, -1.816, 20.098], [-14.912, -3.563, 20.098], [-12.397, -8.806, 22.451], [-14.564, -10.554, 22.451], [-10.688, -4.312, 22.451], [-12.855, -6.06, 22.451], [-15.023, -7.808, 22.451], [-17.19, -9.556, 22.451], [-13.314, -3.314, 22.451], [-15.482, -5.061, 22.451], [-9.771, -9.805, 22.451], [-11.938, -11.553, 22.451], [-8.062, -5.311, 22.451], [-10.229, -7.059, 22.451]]}, "run_times": ["search of a film's placings with PET-MAD (102 atoms): 60 s on 16 vCPUs (AMD EPYC).", "r²SCAN+rVV10 relaxation of a slab, 5 runs (48 to 102 atoms): 31 to 377 s each on 16 vCPUs (AMD EPYC, Intel Xeon)."]}